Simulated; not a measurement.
{"formula": "K5CuAs2", "space_group": "P6_3/mmc", "property": "effective masses", "method": {"name": "r²SCAN+rVV10 without spin–orbit coupling or phonons, as the bare bands' conductivity masses, averaged over each edge's carriers at 300 K", "program": "The DFT code and BoltzTraP2 26.3.1", "known_error": "We have no test on bands as narrow as its holes', whose masses depend strongly on the functional, and whose real carriers often hop as small polarons, while in our tests the electrons' masses of 12 semiconductors were 8% off HSE06's."}, "notes": ["A carrier's mass is the harmonic mean over directions.", "The distance to the next band is the least at one k-point, among the states within 0.1 eV of the edge."], "caution": "The crystal's structure or ground state is in some doubt; see the notes after the results.", "values": {"electron_mass_mₑ": 0.26, "electron_masses_by_direction_mₑ": {"in the ab plane": 0.31, "along c": 0.2}, "electron_density_of_states_mass_mₑ": 0.27, "effective_density_of_conduction_states_at_300_K_per_cm3": 3.5e+18, "conduction_bottom_at": "Γ", "distance_to_the_next_conduction_band_eV": 0.8, "hole_mass_mₑ": 3.7, "hole_masses_by_direction_mₑ": {"in the ab plane": 2.8, "along c": 13}, "hole_density_of_states_mass_mₑ": 12, "effective_density_of_valence_states_at_300_K_per_cm3": 1e+21, "valence_top_at": "M", "distance_to_the_next_valence_band_eV": 0.0}, "structure": {"cell": {"a": 5.686, "c": 18.625}, "sites": [["K", "2c", "1/3", "2/3", 0.25], ["K", "4e", 0, 0, 0.1472], ["K", "4f", "1/3", "2/3", 0.05], ["Cu", "2d", "1/3", "2/3", 0.75], ["As", "4f", "1/3", "2/3", 0.6266]], "relaxed_in": "r²SCAN+rVV10", "starting_structure": "a calculated one from the Materials Project"}, "ground_state": {"method": "r²SCAN+rVV10", "program": "dft", "energy_above_hull_meV_per_atom": 0, "magnetic_order": "none"}, "notes_on_the_results": {"notes": ["The remaining notes are on the crystal's structure and ground state.", "At its size, the gap in r²SCAN+rVV10 is typically 20 to 40% too narrow, by our tests, and can be under half the real one."]}, "run_times": {"this_property": ["r²SCAN+rVV10 single point with band energies, 5 runs (16 atoms, 72 k-points): from 10 s (bands at 20 k-points) to 46 s (bands at 320 k-points) on 16 vCPUs (AMD EPYC), summing to 2.0 min.", "r²SCAN+rVV10 single point with band energies, 2 runs (16 atoms, 72 k-points): 15 s (bands at 1 k-point) and 17 s (bands at 3 k-points) on 4 vCPUs (AMD EPYC).", "BoltzTraP2, band interpolation and Boltzmann transport (16 atoms, 6 bands, 120 irreducible k-points): 10 s on 4 vCPUs (AMD EPYC).", "Together these used 35 vCPU-minutes."]}}